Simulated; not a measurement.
{"material": "amorphous Ti₆₂Hf₃₀Ta₈ oxide", "nominal_atomic_percent": {"Hf": 9.87, "O": 67.11, "Ta": 2.63, "Ti": 20.39}, "how_its_cells_were_made": "The learned potential PET-MAD-S 1.6 cooled 6 melts of about 99 atoms (starting temperature 3600 to 4400 K) at 79 to 96 K/ps, with its pressure corrected to DFT's, to 45% of their starting temperature, and then to 300 K in a few ps. VASP, in r²SCAN+rVV10 without spin, then relaxed each glass's atoms and volume at 0 K. Springs kept the hot anions from pairing. So fast a quench leaves more disorder than a real glass has, and the composition may really crystallise or unmix.", "cell": "Number 2 of 6. One cell's values scatter about the glass's.", "atoms_in_the_cell": {"Hf": 9, "O": 68, "Ta": 4, "Ti": 20}, "structure": {"method": "A learned potential's quench, last relaxed in r²SCAN+rVV10 by our DFT code.", "cubic_cell_side_angstrom": 10.734, "positions_angstrom": {"Hf": [[8.51, 3.52, 10.22], [4.02, 2.14, 0.96], [10.34, 1.58, 4.9], [0.4, 5.44, 0.62], [1.1, 3.34, 2.74], [7.53, 9.14, 4.69], [10.5, 8.19, 5.44], [6.82, 0.32, 9.26], [1.44, 5.12, 5.78]], "O": [[4.72, 4.27, 8.15], [1.26, 0.38, 8.96], [5.17, 5.06, 4.62], [0.68, 3.32, 0.69], [2.18, 3.14, 9.17], [6.35, 8.89, 6.49], [8.94, 2.7, 6.03], [6.56, 5.24, 6.79], [7.35, 10.66, 0.37], [1.34, 8.51, 4.13], [6.84, 4.81, 10.11], [4.43, 1.6, 5.03], [0.55, 1.39, 3.01], [10.06, 0.11, 10.58], [0.1, 9.58, 1.88], [1.96, 0.4, 5.12], [2.77, 5.58, 7.5], [0.7, 6.93, 6.76], [4.88, 6.38, 2.02], [4.76, 0.97, 10.18], [3.32, 3.93, 5.66], [0.32, 1.63, 6.85], [8.7, 2.04, 3.76], [0.15, 6.21, 4.45], [9.33, 5.38, 10.53], [5.17, 9.14, 1.44], [4.22, 3.86, 0.05], [7.99, 9.95, 2.69], [10.7, 6.89, 1.89], [10.07, 2.5, 9.31], [0.32, 4.43, 7.3], [1.78, 5.15, 2.2], [8.58, 7.92, 6.19], [5.36, 9.75, 8.73], [6.4, 7.54, 4.18], [6.34, 2.39, 6.9], [7.93, 5.19, 3.94], [2.89, 8.2, 8.04], [2.68, 7.72, 1.87], [7.8, 0.24, 5.55], [3.9, 6.2, 10.27], [0.39, 9.6, 7.01], [7.05, 2.31, 9.36], [8.79, 8.38, 0.13], [0.72, 3.43, 4.7], [8.43, 4.1, 8.16], [6.25, 4.32, 2.03], [3.22, 2.94, 2.82], [3.24, 9.16, 10.43], [9.13, 8.0, 3.85], [6.07, 7.13, 0.02], [7.87, 6.49, 1.81], [2.39, 1.14, 0.34], [8.2, 2.66, 1.2], [7.67, 7.13, 8.65], [5.49, 1.44, 2.04], [0.22, 8.28, 9.25], [5.75, 10.21, 3.9], [2.99, 10.55, 2.84], [6.41, 2.88, 4.08], [2.72, 6.26, 4.61], [10.31, 10.29, 4.6], [1.47, 5.8, 9.71], [8.54, 10.36, 8.49], [4.97, 7.03, 7.08], [9.85, 4.37, 2.5], [3.84, 9.29, 5.51], [3.34, 10.73, 7.65]], "Ta": [[7.94, 3.54, 2.85], [4.49, 8.93, 7.23], [1.12, 10.22, 3.25], [6.24, 10.46, 2.02]], "Ti": [[6.57, 3.76, 8.04], [9.28, 6.36, 3.03], [4.4, 3.25, 4.29], [1.07, 2.07, 10.02], [3.29, 10.69, 9.6], [5.43, 5.29, 0.54], [1.58, 0.23, 6.93], [1.76, 6.8, 3.21], [4.56, 5.31, 6.5], [7.81, 6.8, 10.55], [1.44, 7.22, 8.39], [9.93, 3.16, 7.54], [6.18, 6.02, 3.33], [3.18, 4.79, 9.21], [10.28, 9.95, 8.95], [4.05, 7.79, 0.75], [3.93, 10.72, 4.41], [7.08, 7.13, 7.03], [9.16, 9.81, 1.06], [7.34, 1.93, 5.42]]}}, "density": {"method": "The volume that VASP's r²SCAN+rVV10 gave after the learned potential's quench.", "known_error": "It was 4% from the measured density (root mean square) in 45 oxide glasses and dense films.", "g_per_cm3": 5.87}, "thermal_conductivity": {"method": "Calculated by the harmonic theory of Allen and Feldman, in r²SCAN+rVV10 without spin, by our plane-wave PAW DFT code. That relaxed the cell's atoms again at its volume, to 0.003 eV/Å, and found its force constants by perturbation theory, at 500 eV and Γ. They were interpolated to 4×4×4 wavevectors, with the long-ranged forces of the Born charges. A mode's diffusivity sums its couplings to the others by the heat flux, and we gave that sum's delta function a Gaussian's standard deviation of 1.2 meV, which is four spacings of the lower half of the modes. The modes have Bose–Einstein statistics, and the structure is frozen at every temperature. Anharmonicity, the long free paths of sound waves, any electrons' heat and a film's interfaces are left out.", "known_error": "It usually reads low, and it failed its check on films. For about 55 bulk oxide glasses at room temperature, it gave a median 0.8 of the measured value, and 0.65 to 1.1 for eight in ten. About a quarter of those were measured as diffusivities, which we multiplied by our own heat capacities. For 19 oxide and nitride films the median was 0.8 too, but that range was 0.5 to 1.6, and it predicted the changes between one laboratory's films no better than assuming none. In–Zn and In–Ga–Zn oxides read 0.45 to 0.75, and no oxide of Hf or Zr could be checked. Other temperatures are nearly unchecked, and the cold values can be much lower still, as Si₃N₄'s was at 100 K.", "cautions": ["Some of these results are doubtful; see the notes after them."], "at_300_k_w_per_m_k": 0.913, "along_x_y_and_z_at_300_k_w_per_m_k": [0.924, 0.905, 0.91], "by_temperature_w_per_m_k": {"100 K": 0.424, "150 K": 0.602, "200 K": 0.738, "250 K": 0.839, "300 K": 0.913, "400 K": 1.01, "500 K": 1.07, "600 K": 1.1}, "notes_on_the_results": {"cautions": ["In this cell, some interpolated modes away from Γ are imaginary, and are left out."]}}, "dielectric_response": {"method": "Perturbation theory in r²SCAN+rVV10 by our DFT code, on a shifted 2×2×2 mesh, with the ions' part from the harmonic modes at Γ. One soft mode can dominate that part in a cell.", "known_error": "These weren't themselves checked against measurements. In 356 oxide cells both constants were a median 2% above those of a method in VASP, whose static constant erred by about 25% against measured oxides. That one was 1.6 to 1.8 times too high for five of nine films with much La or Zr, and only 0.4 to 0.6 of the four highest measured constants, those of Nb₂O₅, SrTa₂O₆, LaLuO₃ and a bismuth borate.", "electronic_dielectric_constant": 4.91, "static_dielectric_constant": 27.6, "mean_born_charges_e": {"Hf": 5.34, "O": -2.58, "Ta": 6.13, "Ti": 5.13}}, "run_times": ["r²SCAN+rVV10 relaxation, perturbation theory with a field and Allen–Feldman sums in our DFT code (101 atoms): 664 s on 16 vCPUs (AMD EPYC)."]}